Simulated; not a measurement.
{"material": "amorphous SiO₂/largely crystalline HfO₂ with an oxide layer of 75% Mg and 25% Ta", "family": "dipole layers between amorphous silica and largely crystalline hafnia", "design": {"dopant": "Mg", "codopant": "Ta", "share": 25}, "added_cations_1e14_per_cm2": {"Mg": 5.44, "Ta": 1.81}, "method": "Learned potentials made this structure. NEP89 quenched the two films, and PET-MAD relaxed them, and then, with every mass set to 25 u, melted the middle of the stack at 5000 K, held it at 3200 K for 4.5 ps, cooled it to 1400 K in 9 ps and then to 100 K, and relaxed it. r²SCAN at 500 eV (PAW, Γ point, dipole correction) then relaxed it for up to 12 steps, towards 0.12 eV/Å. Atoms tagged 0 stayed where the potentials put them, and those tagged 2 moved as one body. The undoped stacks' and crystalline oxides' values were calculated beforehand in the DFT code, with the same PAW files. A threshold shift is the vacuum step of a blank, which is the same stack with a layer of HfO₂, less this stack's.", "check_against_measurements": "This method missed its check: for six elements, differences between mean shifts were 0.32 V off, where 0.25 was allowed and predicting no change gives 0.44. That supports a large change's direction, and not its size. The other quantities are unchecked.", "limits": "There is no silicon channel, gate metal or fixed charge, and the layer was put at the interface by hand. The potentials have no explicit long-range electrostatics. PET-MAD's energies favour large dipoles more than r²SCAN's do, so it probably exaggerates differences between layers. The slab's free faces can set its gap. The melt's height is fixed by an assumed volume for each oxide, which the added thickness mostly repeats.", "note": "This is one small glass. Its step scatters from glass to glass by 0.6 to 1.2 V, depending on the layer, so only the mean of many is a prediction. A state's shares are as the DFT code divides it among the atoms, and another division would give other shares.", "zero_of_the_shifts": "The blank only adds HfO₂ to HfO₂, which should shift nothing, yet its vacuum step lies 0.26 ± 0.05 V from that of the stack with no layer, for an unknown cause. So the zero of these shifts is unsure by about that much, and those from the blank were mostly more negative than the measured ones.", "threshold_shift_of_all_cells_V": {"mean": -0.267, "standard_error": 0.081, "cells": 128, "mean_from_the_stack_with_no_layer": -0.003}, "r2SCAN": {"vacuum_step_hafnia_less_silica_eV": -1.619, "slab_gap_eV": 4.077, "highest_filled_state_shares": {"O": 0.95, "Si": 0.04, "Hf": 0.01, "Mg": 0.0, "Ta": 0.0}, "lowest_empty_state_shares": {"O": 0.39, "Si": 0.0, "Hf": 0.58, "Mg": 0.0, "Ta": 0.03}, "threshold_shift_V": -0.276, "largest_force_left_eV_per_angstrom": 0.105, "dopants": {"Mg": {"effective_coordination_number": 4.2, "oxygen_bond_angstrom": 2.009, "share_of_its_oxygens_on_Si": 0.43, "share_of_its_oxygens_on_Hf": 0.74}, "Ta": {"effective_coordination_number": 4.89, "oxygen_bond_angstrom": 1.942, "share_of_its_oxygens_on_Si": 0.0, "share_of_its_oxygens_on_Hf": 0.73}}, "Si_O_Si_bridges": 41, "oxygens_on_one_Si": 14, "O_O_bonds": 0}, "structure_from_the_learned_potentials": {"cell_angstrom": [10.5, 10.5, 28.0], "elements": "O O O O Si Si O Si Si Si Si O O Si O O O O Si O O O Si O O O Si Si O Si Si Si Si O O O O Si O O O Si O Si O O O O Si O O O O O O Si Si O Si O O O O O Si O O O O Si O O Hf O O O O O O O O O O O O O O Hf O Hf O Hf O O Hf O O O O O Hf Hf O Hf O O O O O Hf O Hf Hf Hf O Hf O Hf O Hf O O O O O O Hf Hf Hf O Hf O O O Hf Hf Hf O O O O Hf Hf O Mg O O Mg Mg O Ta O O Ta O O O Mg O Mg O Mg O", "tags": "1110011010111111010010010010010001010111011110111000001101001110101001011121111211222112221122121211212122222221122212121212111222121121211211121111111111111111111", "positions_angstrom": [[3.134, 1.912, 12.272], [2.993, 5.723, 15.79], [1.218, 6.306, 10.416], [1.158, 9.436, 7.088], [10.282, 9.322, 7.895], [7.894, 6.474, 11.65], [0.014, 0.78, 11.224], [3.871, 9.848, 6.403], [10.107, 1.526, 12.62], [7.702, 5.45, 6.354], [3.894, 0.175, 9.294], [4.454, 7.458, 10.805], [1.802, 3.814, 10.946], [0.239, 6.966, 11.496], [3.721, 9.644, 12.282], [8.895, 2.493, 12.197], [6.388, 6.367, 6.155], [8.575, 9.612, 11.603], [8.786, 3.986, 8.747], [4.925, 8.612, 6.233], [10.287, 4.367, 9.232], [4.45, 1.598, 8.724], [5.206, 7.167, 6.916], [2.705, 4.255, 13.508], [5.641, 7.363, 8.481], [8.546, 9.056, 5.315], [4.888, 8.949, 11.395], [4.771, 2.083, 7.211], [7.656, 3.997, 5.62], [1.267, 4.813, 9.776], [1.164, 9.407, 5.477], [3.706, 4.853, 7.811], [9.131, 0.048, 5.718], [4.691, 5.11, 9.157], [3.899, 6.18, 6.875], [7.885, 3.624, 10.101], [9.299, 10.493, 7.347], [7.787, 3.502, 11.729], [6.475, 0.654, 13.826], [5.314, 6.134, 14.638], [9.624, 7.906, 7.434], [10.007, 9.77, 10.965], [2.668, 7.546, 14.012], [2.132, 3.192, 12.442], [5.084, 9.925, 10.095], [0.422, 7.996, 5.068], [2.624, 0.329, 10.305], [6.688, 6.254, 10.615], [5.317, 6.501, 9.792], [3.931, 3.467, 6.979], [6.352, 2.299, 7.079], [4.395, 0.877, 6.168], [0.125, 0.099, 5.011], [2.744, 9.601, 5.218], [8.206, 6.197, 15.711], [2.712, 0.366, 11.959], [9.46, 7.758, 5.798], [0.475, 8.603, 11.691], [7.792, 2.586, 6.425], [8.871, 6.288, 5.578], [8.018, 4.988, 12.398], [6.482, 3.066, 12.63], [9.256, 6.773, 10.856], [8.246, 1.367, 5.435], [6.474, 2.248, 14.078], [8.867, 2.793, 7.636], [9.502, 0.58, 13.807], [2.251, 5.004, 8.51], [7.91, 5.144, 7.96], [9.468, 7.246, 15.726], [3.472, 9.816, 7.99], [10.339, 9.407, 9.454], [1.005, 8.765, 13.875], [1.346, 9.464, 15.653], [1.487, 9.448, 22.986], [5.626, 5.841, 19.075], [7.225, 9.26, 15.433], [7.744, 7.31, 12.999], [8.305, 6.15, 19.257], [6.73, 5.95, 22.989], [3.348, 9.464, 19.239], [0.468, 6.524, 13.001], [1.802, 7.698, 21.169], [9.545, 9.453, 22.936], [9.541, 5.957, 22.944], [0.377, 2.619, 18.894], [1.565, 10.492, 13.037], [5.582, 0.7, 22.558], [4.332, 4.207, 20.976], [8.174, 5.953, 21.467], [3.306, 0.887, 17.214], [4.792, 7.738, 18.906], [4.332, 0.7, 20.971], [7.057, 4.202, 21.173], [7.685, 9.448, 13.464], [7.056, 0.701, 21.173], [3.118, 5.962, 19.266], [4.288, 5.96, 22.934], [3.496, 7.628, 17.248], [9.073, 8.052, 17.13], [5.586, 4.202, 22.561], [4.658, 0.707, 18.847], [7.056, 7.702, 21.176], [4.397, 4.156, 18.82], [1.805, 0.7, 21.169], [9.584, 0.702, 20.983], [9.544, 2.451, 22.938], [6.73, 9.452, 22.989], [1.802, 4.204, 21.163], [2.92, 9.449, 21.453], [4.289, 9.453, 22.926], [9.675, 0.85, 18.911], [2.289, 9.505, 17.33], [0.339, 0.7, 22.564], [9.583, 4.204, 20.984], [5.581, 7.701, 22.562], [7.631, 2.621, 15.211], [0.34, 4.201, 22.565], [0.429, 6.494, 15.854], [0.337, 7.699, 22.567], [1.167, 8.009, 18.207], [1.486, 5.946, 22.987], [8.724, 9.462, 19.218], [1.486, 2.454, 22.98], [5.672, 2.507, 18.94], [3.188, 2.337, 19.362], [7.129, 2.534, 17.454], [2.922, 5.952, 21.456], [8.172, 9.452, 21.465], [4.289, 2.452, 22.925], [7.116, 5.744, 17.601], [6.73, 2.451, 22.985], [5.731, 4.243, 17.102], [0.983, 0.312, 18.178], [8.174, 2.451, 21.464], [9.862, 7.516, 18.932], [2.921, 2.453, 21.451], [8.62, 0.849, 17.16], [8.287, 2.31, 19.314], [9.584, 7.698, 20.983], [0.26, 5.69, 18.604], [1.917, 6.1, 17.582], [7.304, 9.466, 17.356], [4.331, 7.7, 20.973], [4.173, 4.281, 14.951], [5.037, 2.512, 14.818], [8.338, 4.119, 17.5], [9.46, 1.614, 15.485], [9.604, 4.152, 19.001], [6.09, 8.932, 12.4], [4.04, 7.392, 15.273], [9.574, 8.346, 14.512], [6.012, 0.681, 17.132], [1.776, 2.233, 17.674], [0.727, 2.294, 16.182], [0.733, 2.61, 13.067], [4.257, 9.227, 15.504], [1.597, 5.701, 14.311], [2.674, 3.99, 17.556], [5.046, 0.478, 15.367], [6.266, 7.631, 17.386], [7.177, 5.864, 14.145], [5.877, 9.497, 19.007]]}, "structure_after_r2SCAN": {"cell_angstrom": [10.5, 10.5, 28.0], "elements": "O O O O Si Si O Si Si Si Si O O Si O O O O Si O O O Si O O O Si Si O Si Si Si Si O O O O Si O O O Si O Si O O O O Si O O O O O O Si Si O Si O O O O O Si O O O O Si O O Hf O O O O O O O O O O O O O O Hf O Hf O Hf O O Hf O O O O O Hf Hf O Hf O O O O O Hf O Hf Hf Hf O Hf O Hf O Hf O O O O O O Hf Hf Hf O Hf O O O Hf Hf Hf O O O O Hf Hf O Mg O O Mg Mg O Ta O O Ta O O O Mg O Mg O Mg O", "tags": "1110011010111111010010010010010001010111011110111000001101001110101001011121111211222112221122121211212122222221122212121212111222121121211211121111111111111111111", "positions_angstrom": [[3.186, 1.859, 12.236], [3.088, 5.622, 15.682], [1.258, 6.266, 10.402], [1.158, 9.436, 7.088], [10.282, 9.322, 7.895], [7.933, 6.439, 11.6], [0.097, 0.748, 11.19], [3.871, 9.848, 6.403], [10.161, 1.502, 12.567], [7.702, 5.45, 6.354], [3.92, 0.162, 9.285], [4.48, 7.43, 10.806], [1.824, 3.746, 10.892], [0.267, 6.929, 11.458], [3.8, 9.614, 12.281], [8.963, 2.464, 12.102], [6.388, 6.367, 6.155], [8.653, 9.573, 11.553], [8.786, 3.986, 8.747], [4.925, 8.612, 6.233], [10.282, 4.351, 9.249], [4.45, 1.598, 8.724], [5.206, 7.167, 6.916], [2.795, 4.203, 13.408], [5.641, 7.363, 8.481], [8.546, 9.056, 5.315], [4.945, 8.925, 11.362], [4.771, 2.083, 7.211], [7.656, 3.997, 5.62], [1.275, 4.778, 9.763], [1.164, 9.407, 5.477], [3.706, 4.853, 7.811], [9.131, 0.048, 5.718], [4.698, 5.098, 9.15], [3.899, 6.18, 6.875], [7.862, 3.593, 10.061], [9.299, 10.493, 7.347], [7.827, 3.459, 11.68], [6.57, 0.586, 13.766], [5.429, 6.003, 14.563], [9.624, 7.906, 7.434], [10.092, 9.738, 10.944], [2.786, 7.436, 13.895], [2.182, 3.134, 12.377], [5.121, 9.908, 10.067], [0.422, 7.996, 5.068], [2.657, 0.269, 10.305], [6.714, 6.217, 10.587], [5.334, 6.481, 9.781], [3.931, 3.467, 6.979], [6.352, 2.299, 7.079], [4.395, 0.877, 6.168], [0.125, 0.099, 5.011], [2.744, 9.601, 5.218], [8.349, 6.088, 15.62], [2.768, 0.31, 11.951], [9.46, 7.758, 5.798], [0.544, 8.554, 11.658], [7.792, 2.586, 6.425], [8.871, 6.288, 5.578], [8.093, 4.944, 12.33], [6.548, 3.023, 12.608], [9.289, 6.757, 10.807], [8.246, 1.367, 5.435], [6.558, 2.172, 14.035], [8.867, 2.793, 7.636], [9.549, 0.56, 13.742], [2.251, 5.004, 8.51], [7.91, 5.144, 7.96], [9.589, 7.161, 15.623], [3.472, 9.816, 7.99], [10.419, 9.371, 9.443], [1.124, 8.661, 13.818], [1.468, 9.318, 15.599], [1.665, 9.313, 22.878], [5.787, 5.714, 18.991], [7.329, 9.158, 15.358], [7.808, 7.252, 12.967], [8.466, 6.018, 19.156], [6.908, 5.814, 22.88], [3.508, 9.333, 19.138], [0.508, 6.46, 12.954], [1.98, 7.562, 21.061], [9.723, 9.318, 22.828], [9.719, 5.822, 22.835], [0.533, 2.491, 18.786], [1.621, 10.426, 13.022], [5.76, 0.565, 22.449], [4.51, 4.072, 20.868], [8.352, 5.818, 21.359], [3.458, 0.759, 17.105], [4.952, 7.603, 18.799], [4.51, 0.565, 20.863], [7.236, 4.067, 21.065], [7.776, 9.39, 13.399], [7.234, 0.566, 21.064], [3.278, 5.829, 19.158], [4.466, 5.825, 22.826], [3.642, 7.495, 17.15], [9.211, 7.948, 17.039], [5.764, 4.066, 22.452], [4.813, 0.586, 18.744], [7.234, 7.567, 21.067], [4.56, 4.03, 18.716], [1.983, 0.565, 21.061], [9.762, 0.566, 20.874], [9.722, 2.316, 22.83], [6.909, 9.317, 22.881], [1.98, 4.069, 21.055], [3.098, 9.314, 21.345], [4.467, 9.317, 22.818], [9.836, 0.721, 18.802], [2.442, 9.377, 17.253], [0.517, 0.564, 22.456], [9.761, 4.069, 20.876], [5.76, 7.566, 22.453], [7.727, 2.543, 15.147], [0.518, 4.065, 22.456], [0.557, 6.432, 15.748], [0.515, 7.563, 22.459], [1.325, 7.877, 18.14], [1.664, 5.811, 22.879], [8.879, 9.338, 19.125], [1.665, 2.318, 22.872], [5.83, 2.378, 18.866], [3.344, 2.204, 19.252], [7.273, 2.41, 17.376], [3.1, 5.816, 21.347], [8.35, 9.316, 21.357], [4.467, 2.317, 22.817], [7.275, 5.613, 17.514], [6.908, 2.316, 22.876], [5.887, 4.122, 17.03], [1.15, 0.192, 18.092], [8.352, 2.316, 21.355], [10.011, 7.394, 18.825], [3.099, 2.318, 21.343], [8.774, 0.736, 17.063], [8.455, 2.184, 19.214], [9.762, 7.563, 20.875], [0.396, 5.56, 18.472], [2.06, 5.976, 17.489], [7.445, 9.348, 17.268], [4.509, 7.565, 20.865], [4.246, 4.173, 14.833], [5.124, 2.416, 14.775], [8.494, 3.99, 17.396], [9.59, 1.575, 15.414], [9.764, 4.019, 18.891], [6.174, 8.884, 12.33], [4.154, 7.273, 15.168], [9.683, 8.286, 14.432], [6.155, 0.571, 17.046], [1.931, 2.108, 17.568], [0.884, 2.188, 16.08], [0.787, 2.577, 13.034], [4.372, 9.104, 15.429], [1.694, 5.632, 14.207], [2.846, 3.86, 17.443], [5.14, 0.368, 15.293], [6.414, 7.498, 17.292], [7.289, 5.762, 14.08], [6.028, 9.371, 18.905]]}, "run_times": ["melt and quench of 2 cells with the learned potential PET-MAD, 64 runs (163 atoms): 2,509 to 5,820 s each on 4 vCPUs (AMD EPYC, Intel Xeon).", "r²SCAN relaxation, 128 runs (163 atoms): 96 to 949 s each on 16 vCPUs (AMD EPYC, Intel Xeon).", "HSE06 single point, 4 runs (163 atoms): 372 to 1,101 s each on 16 vCPUs (AMD EPYC, Intel Xeon)."]}